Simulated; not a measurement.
{"formula": "PtGa", "space_group": "P6_3/mmc", "property": "Bader charges", "method": {"name": "r²SCAN, with Bader's analysis of the density", "program": "our DFT code", "known_error": "In our tests on over 100 crystals, our DFT code's and VASP's mean charges of an element differed by 0.01 e in the median, and by about 0.3 e at most, in perchlorates, where our DFT code's match a calculation with all the electrons."}, "notes": ["A Bader charge is not an oxidation state: in a salt it's usually smaller, and in an alloy it also counts how the atoms share the space.", "Our own script averages the atoms' charges, and gives any maximum of the density on a bond between two like atoms of a non-metal or metalloid to those atoms.", "Electrons between the atoms, as in an electride, count as an atom's unless the density has a maximum there.", "The values leave out spin–orbit coupling."], "structure": {"cell": {"a": 3.769, "c": 5.483}, "sites": [["Pt", "2a", 0, 0, 0], ["Ga", "2c", "1/3", "2/3", 0.25]], "relaxed_in": "r²SCAN", "starting_structure": "a calculated one from the Alexandria database"}, "values": {"mean_charges_e": {"Pt": -0.82, "Ga": 0.82}, "mean_basin_volumes_Å3": {"Pt": 21.3, "Ga": 12.4}}, "ground_state": {"method": "r²SCAN", "program": "our DFT code", "energy_above_hull_meV_per_atom": 0, "magnetic_order": "none"}, "run_times": {"this_property": ["Our DFT code, r²SCAN single point with Bader charges (4 atoms, 3,600 k-points): 13 s on 4 vCPUs (AMD EPYC)."]}}